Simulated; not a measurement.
{"formula": "BaAg2NiF6", "space_group": "P2_1/c", "property": "dielectric response", "method": {"name": "r²SCAN+U (U = 2.4 eV on Ni) finite displacements for the vibrations and the Born charges, by forces and Berry phases, and HSE06 perturbation theory for the electronic permittivity, at 0 K, in its magnetic order", "program": "dft", "known_error": "In our tests of this method on magnetic insulators in which HSE06 gave a value, most of them with a U, the electronic permittivity was typically 5% from the measured one (12 crystals, whose mean errors reached 10%), and the static one typically 7% (15, many measured at room temperature, whose mean errors reached 21%)."}, "notes": ["Perturbation theory here doesn't take r²SCAN with spin, so the electronic permittivity is HSE06's, on the same structure.", "The indices and the reflectance, at normal incidence, hold well below the gap and above the vibrations, and the polarisability is by Clausius and Mossotti's relation. A single permittivity is a mean over directions, and the single index and the reflectance follow from the mean electronic permittivity. The principal indices are listed lowest first, and the birefringence is their spread.", "Tensors have x along a and y in the plane of a and b, and a Born tensor is that of the atom at its site's listed position, with a row for each direction of the field. An element's sites are numbered in the structure's order.", "The listed frequencies are harmonic, at Γ and transverse, with each degenerate set given once. Stability away from Γ wasn't calculated.", "The remaining notes are on the crystal's structure and ground state.", "In our tests on five chlorides and bromides, the gap in r²SCAN with a U was up to 1.5 eV too narrow. We have tested no fluoride, whose gap may be several eV too narrow.", "r²SCAN+U can choose the wrong magnetic order, or give one to a crystal that really has none."], "caution": "The crystal's structure or ground state is in some doubt; see the notes after the results.", "values": {"static_permittivity": 12.8, "electronic_permittivity": 2.59, "ionic_permittivity": 10.2, "refractive_index": 1.61, "principal_refractive_indices": [1.597, 1.608, 1.62], "birefringence": 0.023, "reflectance_below_the_gap": 0.054, "electronic_polarisability_Å3_per_formula_unit": 12.6, "static_permittivity_tensor": [[9.67, 0, 0.57], [0, 13.2, 0], [0.57, 0, 15.5]], "electronic_permittivity_tensor": [[2.58, 0, 0.01], [0, 2.62, 0], [0.01, 0, 2.55]], "born_charges_e": [{"site": "Ag", "mean": 1.3, "tensor": [[1.29, -0.09, -0.03], [-0.04, 1.48, 0.14], [-0.03, 0.11, 1.13]]}, {"site": "Ba", "mean": 2.77, "tensor": [[2.76, -0.14, 0.18], [-0.1, 2.81, 0.15], [0.13, 0.14, 2.74]]}, {"site": "Ni", "mean": 2.13, "tensor": [[2.09, -0.11, -0.1], [-0.1, 2.16, -0.12], [-0.09, -0.12, 2.14]]}, {"site": "F1", "mean": -1.24, "tensor": [[-1.17, -0.17, -0.1], [-0.2, -1.11, 0.03], [-0.1, 0.04, -1.44]]}, {"site": "F2", "mean": -1.26, "tensor": [[-1.33, 0.22, 0.04], [0.26, -1.39, 0.08], [0.06, 0.08, -1.05]]}, {"site": "F3", "mean": -1.26, "tensor": [[-1.21, -0.15, 0.05], [-0.19, -1.47, 0.15], [0.05, 0.19, -1.08]]}], "infrared_active_frequencies_cm-1": [26, 43, 45, 58, 66, 69, 72, 83, 92, 105, 118, 126, 130, 158, 162, 169, 173, 177, 210, 210, 229, 247, 250, 274, 276, 295, 296, 322, 336, 372, 373, 416, 420], "permittivity_that_each_adds": [2.09, 0.02, 1.82, 1.07, 0.0, 0.02, 0.4, 0.23, 0.06, 0.74, 0.01, 0.18, 1.14, 0.19, 0.35, 0.0, 0.05, 0.11, 0.01, 0.06, 0.04, 0.32, 0.33, 0.0, 0.25, 0.0, 0.01, 0.25, 0.0, 0.24, 0.04, 0.12, 0.03], "other_optical_frequencies_cm-1": [39, 44, 68, 70, 71, 80, 93, 104, 127, 136, 163, 175, 224, 231, 245, 264, 277, 295, 296, 332, 333, 345, 445, 445], "highest_polar_longitudinal_frequency_cm-1": 461}, "structure": {"cell": {"a": 5.847, "b": 6.128, "c": 10.158, "beta": 123.03}, "sites": [["Ag", "4e", 0.2766, 0.0671, 0.7528], ["Ba", "2a", 0, 0, 0], ["Ni", "2d", 0.5, 0, 0.5], ["F", "4e", 0.1511, 0.0819, 0.2907], ["F", "4e", 0.2903, 0.6601, 0.0697], ["F", "4e", 0.4413, 0.2234, 0.0861]], "relaxed_in": "r²SCAN+U (U = 2.4 eV on Ni)", "starting_structure": "a calculated one from the Alexandria database"}, "ground_state": {"method": "r²SCAN+U", "program": "dft", "energy_above_hull_meV_per_atom": 77, "magnetic_order": "ferromagnetic", "kind_of_order_is_decided_in_this_method": false}, "notes_on_the_results": {"notes": ["Of the 10.2 that the ions add to the mean permittivity, 2.09 comes from the vibration at 26 cm⁻¹ (kinetic energy 38% Ba, 29% Ag and 26% F), 1.82 from that at 45 cm⁻¹ (53% Ba, 33% F and 11% Ni) and 1.14 from that at 130 cm⁻¹ (53% F, 21% Ba and 16% Ni). The polar vibrations' mean frequency, weighted by what each adds and taken over inverse squares, is 46 cm⁻¹.", "The lowest optical vibration's kinetic energy is 38% Ba, 29% Ag and 26% F, and the highest one's 100% F.", "The structure's symmetry forbids piezoelectricity.", "For comparison, the crystal was relaxed again and calculated wholly in PBEsol, with a U of 6.2 eV on Ni. Its volume there is 1.1% smaller. Its gap on the k-mesh is then 1.93 eV. That gives a mean electronic permittivity of 3.00 and a static one of 13.2, with the lowest vibration at 32 cm⁻¹. That relaxation, and any run in PBEsol with phonons or Berry phases, count in this record's times, but not in its values.", "The remaining notes are on the crystal's structure and ground state.", "The magnetic order is undecided, since the lowest states are too close to rank with confidence."]}, "run_times": {"this_property": ["r²SCAN+U finite-difference Γ-point phonons with their ground state (20 atoms, 60 k-points, spin-polarised): 11 min on 16 vCPUs (Intel Xeon).", "r²SCAN+U single point with Berry-phase polarisation, 31 runs (20 atoms, 100 k-points, spin-polarised): 20 to 85 s each on 16 vCPUs, summing to 24 min.", "HSE06 single point (20 atoms, 18 k-points, spin-polarised): 31 s on 16 vCPUs (Intel Xeon).", "HSE06 DFPT permittivity and Born charges with their ground state (20 atoms, 18 k-points, further k-points of its own for the field's response, spin-polarised): 3.6 min on 32 vCPUs (AMD EPYC).", "PBEsol+U single point (20 atoms, 36 k-points, spin-polarised): 25 s on 4 vCPUs (Intel Xeon).", "PBEsol+U single point (20 atoms, 126 k-points, spin-polarised): 18 s on 16 vCPUs (Intel Xeon).", "PBEsol+U relaxation (20 atoms, 36 k-points, spin-polarised, 7 steps): 26 s on 16 vCPUs (Intel Xeon).", "PBEsol+U single point with band energies, 2 runs (20 atoms, 126 k-points, spin-polarised): 46 s (bands at 20 k-points) and 57 s (bands at 97 k-points) on 16 vCPUs (Intel Xeon).", "PBEsol+U DFPT Γ-point phonons, permittivity and Born charges with their ground state (20 atoms, 60 k-points, further k-points of its own for the field's response, spin-polarised): 2.7 min on 16 vCPUs (AMD EPYC).", "Together these used 13 vCPU-hours."]}}